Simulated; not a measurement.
{"formula": "TiMo", "space_group": "Imma", "property": "electric field gradients and quadrupole couplings", "method": {"name": "r²SCAN", "program": "dft", "known_error": "In our tests on 74 crystals, 83 quadrupole couplings of various elements lay typically 10% from the measured ones, and within 25% four times in five, though small ones can be far off."}, "notes": ["The gradients are for atoms at rest. Vzz is the tensor's principal value of largest size. A coupling is the size of eQVzz/h, for the isotope's tabulated quadrupole moment Q (Stone, IAEA, INDC(NDS)-0833, 2021)."], "caution": "Some of these results are doubtful; see the notes after them.", "structure": {"cell": {"a": 3.168, "b": 4.469, "c": 9.026}, "sites": [["Ti", "4e", 0, 0.25, 0.1152], ["Mo", "4e", 0, 0.25, 0.6366]], "relaxed_in": "r²SCAN", "starting_structure": "a calculated one from the Alexandria database"}, "values": {"sites": {"Ti": {"Vzz_1e21_V_per_m2": -1.41, "asymmetry": 0.13, "Vzz_axis": "along b", "isotope": "49Ti", "quadrupole_coupling_size_MHz": 8.44, "highest_NQR_line_MHz": 1.8}, "Mo": {"Vzz_1e21_V_per_m2": 3.28, "asymmetry": 0.12, "isotope": "95Mo", "quadrupole_coupling_size_MHz": 1.75, "highest_NQR_line_MHz": 0.522}}}, "ground_state": {"method": "r²SCAN", "program": "dft", "energy_above_hull_meV_per_atom": 6, "magnetic_order": "none"}, "notes_on_the_results": {"notes": ["At Mo, a coarser mesh of k-points may change the gradient by up to a quarter, or by 0.04 × 10²¹ V/m² where it is small."]}, "run_times": {"this_property": ["r²SCAN single point with electric field gradients, 2 runs (4 atoms): 8 s (6,561 k-points) and 23 s (16,464 k-points) on 16 vCPUs (AMD EPYC)."]}}